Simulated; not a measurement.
{"formula": "Ca2Si5N8", "space_group": "Cc", "property": "large polarons", "method": {"name": "r²SCAN, by Fröhlich's model and Feynman's solution of it, from the band masses, the Born charges and the vibrations at Γ", "program": "dft", "known_error": "In our tests on six simple semiconductors and halides, the electrons' coupling lay within 20% of the value that follows from measurements in five (listed by Devreese, arXiv:cond-mat/0004497) and was half of it in CuCl (whose measured phonon we took from memory), and holes, edges of d or f bands and compounds of Pb, Bi or Po weren't tested."}, "notes": ["Masses are in electron masses, at the polar phonons' energy from each band edge, and α is the Fröhlich coupling. The model leaves out short-range forces, which can trap a carrier whatever its α.", "Here k is in the reciprocal vectors of the cell that is given.", "The remaining notes are on the crystal's structure and ground state.", "The gap in r²SCAN is typically 20 to 30% too narrow, by our tests."], "values": {"electron_frohlich_coupling": 1.74, "electron_polaron_binding_meV": 125, "electron_polaron_mass_m_e": 0.8, "hole_frohlich_coupling": 4.27, "hole_polaron_binding_meV": 320, "hole_polaron_mass_m_e": 10, "mean_longitudinal_polar_phonon_meV": 70}, "structure": {"cell": {"a": 14.338, "b": 5.599, "c": 9.679, "beta": 111.99}, "sites": [["Ca", "4a", 0, 0.2361, 0], ["Ca", "4a", 0.1093, 0.2464, 0.6957], ["Si", "4a", 0.0571, 0.1941, 0.3511], ["Si", "4a", 0.2538, 0.0034, 0.061], ["Si", "4a", 0.2552, 0.2904, 0.3159], ["Si", "4a", 0.3549, 0.4977, 0.124], ["Si", "4a", 0.3618, 0.208, 0.866], ["N", "4a", 0.1283, 0.0098, 0.4944], ["N", "4a", 0.1306, 0.3437, 0.271], ["N", "4a", 0.2949, 0.258, 0.1677], ["N", "4a", 0.295, 0.017, 0.4138], ["N", "4a", 0.3027, 0.2476, 0.6737], ["N", "4a", 0.3331, 0.4859, 0.9329], ["N", "4a", 0.4803, 0.4968, 0.7155], ["N", "4a", 0.4861, 0.1395, 0.9275]], "relaxed_in": "r²SCAN", "starting_structure": "a calculated one from the Materials Project"}, "ground_state": {"method": "r²SCAN", "program": "dft", "energy_above_hull_meV_per_atom": 0, "magnetic_order": "none"}, "notes_on_the_results": {"notes": ["ε∞ is 4.06 and ε₀ is 10.8, and 1/ε∞ − 1/ε₀, as a mean over directions, is 0.152. The longitudinal polar modes that screen most lie between 17 and 138 meV. One mean stands for them only roughly.", "Electrons, at Γ: the conductivity mass is 0.58, and α uses ⟨√m⟩² = 0.58. Summed over the polar modes, α is 1.74, and with a mean phonon of 70 meV the length √(ħ/2mω) is 9.7 Å. The polaron is bound by 125 meV, and its mass is 0.80.", "Holes, at a point near k = (1, 0.37, 0): the conductivity mass is 3.3, and α uses ⟨√m⟩² = 3.5. Summed over the polar modes, α is 4.27, and with a mean phonon of 71 meV the length √(ħ/2mω) is 3.9 Å. The polaron is bound by 320 meV, and its mass is 10. So heavy a carrier, with so short a length, may really be a small polaron, which this model doesn't describe. Another valley at a point near k = (0.01, 0, −0.49), 0.11 eV further from the gap, is left out."]}, "run_times": {"this_property": ["r²SCAN DFPT Γ-point phonons, permittivity and Born charges with their ground state (30 atoms, 30 k-points, further k-points of its own for the field's response): 92 s on 16 vCPUs (AMD EPYC).", "r²SCAN single point with band energies, 5 runs (30 atoms, 30 k-points): from 8 s (bands at 15 k-points) to 55 s (bands at 196 k-points) on 16 vCPUs (AMD EPYC), summing to 2.2 min.", "Together these used 60 vCPU-minutes."]}}